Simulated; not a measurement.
{"formula": "RbAgAl2Br8", "space_group": "P-3", "property": "orbital make-up of the electronic states", "method": {"name": "r²SCAN+rVV10, with Löwdin's projections of the states", "program": "our DFT code", "known_error": "In our tests on 61 crystals, our DFT code and VASP agreed within 0.05 eV on a centre and 1 point on a share nine times in ten, but another choice of orbitals often changes a share by 10 to 60% of itself, and typically moves a centre by 0.1 eV, or by 0.3 for an early metal's d and 0.7 for a metal's p."}, "notes": ["Our DFT code projects the states on free atoms' orbitals, made orthogonal by Löwdin's method, and our own script averages over energy, so counts and shares are approximate.", "A shell's centre is the mean energy of the middle 80% of its filled states, over all its element's atoms, and its marks are the means around their 10% and 90% points. Its count includes its share of the bonds, so a formally empty shell has one too.", "Energies are from the valence-band top, and states are counted down to −12 eV, or −17 for Rb 4p, Al 3p and Br 4p. A shell may have gaps between its marks, so its centre is a mean and needn't be a level. Weight in a distant band can pull a mark far out, and the centre too.", "The shares of the highest filled and the lowest empty state are means over any states that are degenerate with them. Those within 0.3 eV can differ, since a flatter band nearby can outweigh that state.", "These states are calculated without spin–orbit coupling, which would split Br 4p and Rb 4p.", "The remaining notes are on the crystal's structure and ground state.", "r²SCAN+rVV10 puts Cu's and Ag's filled d levels too high, so such a compound's gap is typically 1 to 2 eV too narrow, and can close."], "caution": "Some of these results are doubtful; see the notes after them.", "structure": {"cell": {"a": 6.674, "c": 9.623}, "sites": [["Rb", "1a", 0, 0, 0], ["Ag", "1b", 0, 0, 0.5], ["Al", "2d", "1/3", "2/3", 0.248], ["Br", "2d", "1/3", "2/3", 0.0085], ["Br", "6g", -0.0002, 0.3398, 0.3212]], "relaxed_in": "r²SCAN+rVV10", "starting_structure": "a calculated one from the Alexandria database"}, "values": {"filled_shells": {"Rb 4p": {"electrons_per_atom": 6.0, "centre_eV": -9.87, "lower_mark_eV": -9.9, "upper_mark_eV": -9.8}, "Ag 4d": {"electrons_per_atom": 9.9, "centre_eV": -1.81, "lower_mark_eV": -3.1, "upper_mark_eV": -0.3}, "Al 3p": {"electrons_per_atom": 1.6, "centre_eV": null, "lower_mark_eV": null, "upper_mark_eV": -2.0}, "Br 4p": {"electrons_per_atom": 5.4, "centre_eV": -2.04, "lower_mark_eV": -4.0, "upper_mark_eV": -0.8}}, "shares_within_0.3_eV_of_the_valence_band_top_percent": {"Br 4p": 59, "Ag 4d": 38, "Al 3p": 1, "the rest": 2}, "shares_within_0.3_eV_of_the_conduction_band_bottom_percent": {"Br 4p": 14, "Al 3p": 1, "the rest": 85}, "shares_of_the_highest_filled_state_percent": {"Br 4p": 63, "Ag 4d": 35, "the rest": 1}, "shares_of_the_lowest_empty_state_percent": {"Br 4p": 12, "the rest": 88}}, "ground_state": {"method": "r²SCAN+rVV10", "program": "our DFT code", "energy_above_hull_meV_per_atom": 0, "magnetic_order": "none"}, "notes_on_the_results": {"notes": ["Part of Al 3p lies far down, among the s bands, which pull its lower mark down to −14.4 eV, and can pull its centre too, which comes out at −6.98 eV, so neither is given as a value.", "The highest energy at which Rb 4p holds most of the states is −9.84 eV, and the next band begins 4.55 eV above that.", "The rest of the states lies in shells that aren't named, such as most elements' outer s, or in no orbital, as between the atoms. At the conduction-band bottom it is so large that the named shells are a poor description. Most metals' empty p shells aren't projected on, so their neighbours' counts and shares take in part of that weight."]}, "run_times": {"this_property": ["Our DFT code, r²SCAN+rVV10 single point with density of states (12 atoms, 75 k-points, 600-point k-mesh for the density of states): 44 s on 16 vCPUs (Intel Xeon)."]}}